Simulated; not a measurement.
{"molecule": "ScOF", "what": "How fluorooxoscandium ionises, takes up an electron and breaks into ions, in the gas", "formula": "FOSc", "about": "Each species is calculated as one molecule in vacuum, in its lowest form found. Molecules are chosen to fill series, and some have never been made.", "series": ["The ions of MOF, in the gas", "The ions of Sc(O)X, in the gas", "Ions by the loss of O from MOF, in the gas", "Ions by the loss of O from Sc(O)X, in the gas", "Ions by the loss of F from MOF, in the gas", "Ions by the loss of X from Sc(O)X, in the gas"], "method": {"program": "PySCF 2.15.1, with density fitting. Our own code converges most of its orbitals, by direct minimisation, moves the atoms, and does some of its sums in a faster order.", "structures": "Relaxed in ωB97X-D3(BJ) and def2-TZVP (def2-SVP on C and H past 12 atoms), with core potentials beyond Kr, and with diffuse s and p functions for an anion. Differences of its forces gave the harmonic vibrations. Hirshfeld's charges and spins rest on spherical, spin-restricted Hartree–Fock atoms in their ground configurations, with fractional fillings.", "search": "A neutral's shapes, conformers and spins were searched with the learned potential OrbMol-v2, and then with DFT. Each ion was relaxed in its likely spins, first in def2-SVP, from the neutral's structure, from forms that the potential proposed and, with up to 8 atoms, from stretched and bent ones. It's the lowest form that any start reached, even if its bonds changed. Other isomers weren't searched for, and may lie lower.", "energies": "Differences of single points on those structures, with all electrons and scalar relativity (X2C), in x2c-TZVPPall with diffuse s, p and d functions (on H, x2c-TZVPall with a diffuse s). Each electronic state is the lowest found in ωB97X-D3(BJ), and the other methods start from it. Open shells are unrestricted, and so is a singlet where that was found to lower it. The main method is ωB97M-V, whose VV10 term is added after convergence, and B2GP-PLYP is a double hybrid. Each species has the spin that is lowest in ωB97M-V, unless all three other functionals put another lower. PBE0, and r²SCAN more so, tend to spread a hole or an extra electron too widely, which makes such ions too stable. An anion counts only if it holds its electron, in ωB97M-V and at its own structure, since the energy of one that doesn't depends on the basis.", "CCSD(T)": "On BHandHLYP's determinant of the same state, in x2c-QZVPPall with diffuse s to f functions (on H, x2c-TZVPPall with diffuse s and p). The empty orbitals are cut to the natural ones with fillings over about 10⁻⁴, and MP2 adds the rest. The valence is correlated, with the outer core of groups 1 to 12 and the filled d shell of groups 13 and 14. It isn't extrapolated to a complete basis.", "shared_terms": "Every method's value includes the same spin–orbit shift, from two-component X2C with Boettger's screening, in a split-valence basis, with 30% exact and 70% non-collinear Slater exchange, whose spin part is scaled where a transition metal's spin would otherwise change. In tests that scaling itself lowered a state by up to 0.14 eV (2% of an ionisation energy), and which states had it isn't recorded. The shift can also miss much of a degenerate level's lowering, which matters most in small radicals of heavy metals. Adiabatic values and thresholds are for 0 K, with the same unscaled zero-point energies. Vertical ones have none. An affinity is positive where the anion lies below the neutral.", "neutrals_whose_search_was_refined_in_PBE0-D3(BJ)_in_dft": ["ScF"]}, "checks_against_measurements": ["On 24 measured vertical ionisation energies of transition metals' compounds (d⁰ and d¹⁰ halides and oxides, metallocenes and two carbonyls), ωB97M-V is off by a mean of 0.22 eV (2.3%), which passes the limit of 5% that was set beforehand, as do its trends. It had no case like this one, so this counts as unchecked.", "On 23 measured adiabatic ionisation energies of transition metals' compounds (small oxides, carbonyls, Cp compounds and three monofluorides), ωB97M-V is off by a mean of 0.22 eV (2.9%), which passes the limit of 5% that was set beforehand, as do its trends. It had no case like this one, so this counts as unchecked.", "On 36 measured adiabatic electron affinities of transition metals' compounds (mostly oxides and carbonyls, with only two halides), ωB97M-V is off by a mean of 0.20 eV (9.8%), which passes the limit of 12% that was set beforehand, as do its trends. It had no case like this one, so this counts as unchecked.", "On 14 measured vertical detachment energies (two thirds of them of metal halides' closed-shell anions), ωB97M-V is off by a mean of 0.13 eV (2.7%), but that is too few to judge. It gave no value for 1 more. Its mean signed error is -2.0%, and its largest is 0.22 eV. Its differences between related molecules are 17% off, and 5 of the 5 that are clearly not zero have the right sign. The other methods' mean errors are PBE0-D3(BJ) 11.1% on 14, r²SCAN-D4 15.0% on 14, B2GP-PLYP-D3(BJ) 5.4% on 14, CCSD(T) 1.2% on 14.", "On 16 measured thresholds of dissociative ionisation (of halomethanes, three hydrides and three carbonyls), ωB97M-V is off by a mean of 0.25 eV (2.1%), which passes the limit of 3% that was set beforehand, as do its trends. It had no case like this one, so this counts as unchecked.", "Vertical affinities and the other thresholds have no check of their own."], "check_of_the_search": "120 of these molecules, of up to 25 atoms, were drawn at random and calculated again from other starts, with twice the search. Of 63 main-group ones, 59 kept their ionisation energies and adiabatic affinity within 0.05 eV (about 0.5% of an ionisation energy), and in 1 a value changed by over 0.2 eV or only one search found the ion. Of 57 with a transition metal, 54 kept their ionisation energies and adiabatic affinity within 0.05 eV (about 0.5% of an ionisation energy), and in none a value changed by over 0.2 eV or only one search found the ion.", "check_in_a_second_code": "Psi4 1.11 repeated ωB97M-V's single points for 56 small molecules drawn at random, from its own first guess and with no search for the electronic state. Of 99 adiabatic ionisation energies and affinities, 88 agree within 0.02 eV (about 0.2% of an ionisation energy, or 1% of an affinity), and 9 differ by over 0.1 eV. In 8 of those Psi4's total energies are the higher, as they would be if it stopped in a higher state. The median difference is 0.3 meV. ", "doubts": ["Some of these results are doubtful; see the notes after them."], "ionisation": {"vertical_ionisation_energy": {"eV": {"ωB97M-V": 9.98, "PBE0-D3(BJ)": 9.92, "r²SCAN-D4": 9.86, "B2GP-PLYP-D3(BJ)": 10.23, "CCSD(T)": 10.17}, "agreement": "They agree on its sign, and span 0.37 eV (4% of ωB97M-V's).", "of_which_eV": {"spin–orbit": 0.0}}, "adiabatic_ionisation_energy": {"eV": {"ωB97M-V": 9.27, "PBE0-D3(BJ)": 9.23, "r²SCAN-D4": 9.21, "B2GP-PLYP-D3(BJ)": 9.5, "CCSD(T)": 9.46}, "agreement": "They agree on its sign, and span 0.29 eV (3% of ωB97M-V's).", "of_which_eV": {"zero-point": -0.01, "spin–orbit": 0.0}}, "the_ion's_relaxation_from_the_neutral's_structure_in_ωB97M-V_eV": -0.7, "the_orbital_that_is_emptied_in_ωB97M-V": {"percent_on": {"O 2p": 81, "Sc 3d": 7, "F 2p": 5, "beyond the free atoms' filled and partly filled shells": 5}, "rms_radius_Å": 1.2, "without_that_electron_it_is_a": "doublet"}}, "attachment": {"vertical_electron_affinity": {"eV": {"ωB97M-V": 1.03, "PBE0-D3(BJ)": 1.19, "r²SCAN-D4": 1.11, "B2GP-PLYP-D3(BJ)": 1.14, "CCSD(T)": 1.19}, "agreement": "They agree on its sign, and span 0.16 eV (16% of ωB97M-V's).", "of_which_eV": {"spin–orbit": 0.0}}, "adiabatic_electron_affinity": {"eV": {"ωB97M-V": 1.11, "PBE0-D3(BJ)": 1.26, "r²SCAN-D4": 1.2, "B2GP-PLYP-D3(BJ)": 1.25, "CCSD(T)": 1.3}, "agreement": "They agree on its sign, and span 0.19 eV (17% of ωB97M-V's).", "of_which_eV": {"zero-point": 0.01, "spin–orbit": 0.0}}, "anion's_vertical_detachment_energy": {"eV": {"ωB97M-V": 1.17, "PBE0-D3(BJ)": 1.32, "r²SCAN-D4": 1.23, "B2GP-PLYP-D3(BJ)": 1.26, "CCSD(T)": 1.31}, "agreement": "They agree on its sign, and span 0.15 eV (13% of ωB97M-V's).", "of_which_eV": {"spin–orbit": 0.0}}, "the_ion's_relaxation_from_the_neutral's_structure_in_ωB97M-V_eV": -0.07, "the_extra_electron's_orbital_in_the_relaxed_anion_in_ωB97M-V": {"percent_on": {"Sc 4s": 60, "Sc 3d": 8, "beyond the free atoms' filled and partly filled shells": 30}, "rms_radius_Å": 2.5, "without_that_electron_it_is_a": "singlet"}}, "breaking": {"a_threshold_is": "The least energy that an electron has to bring, for two parts at rest in their lowest forms. An ion can appear later than that, since no barrier or rate of breaking is calculated, and attachment happens only at the molecule's resonances, which aren't calculated either. A negative threshold means that the step gives out energy. To break a bond into neutrals or an ion pair, an electron usually has to excite the molecule first, which can take several eV more than the energy given. Only the breaks that are listed were calculated, and another, such as one within a ligand or the loss of H2 or HX, may need less.", "breaks": [{"parts": [{"species": "ScF", "name": "scandium monofluoride", "spins": {"ScF": "singlet", "ScF⁺": "doublet", "ScF⁻": "doublet"}, "in_ωB97M-V_eV": {"adiabatic ionisation energy": 6.46, "adiabatic electron affinity": 0.81}}, {"species": "O", "name": "oxygen atom", "spins": {"O": "triplet", "O⁺": "quartet", "O⁻": "doublet"}, "in_ωB97M-V_eV": {"adiabatic ionisation energy": 13.79, "adiabatic electron affinity": 1.47}}], "thresholds": [{"bond dissociation energy at 0 K": "ScOF → ScF + O", "eV": {"ωB97M-V": 6.57, "PBE0-D3(BJ)": 6.63, "r²SCAN-D4": 6.94, "B2GP-PLYP-D3(BJ)": 6.77, "CCSD(T)": 6.66}, "agreement": "They agree on its sign, and span 0.37 eV (6% of ωB97M-V's).", "of_which_eV": {"zero-point": -0.07, "spin–orbit": 0.0}}, {"dissociative ionisation": "e⁻ + ScOF → ScF⁺ + O + 2 e⁻", "eV": {"ωB97M-V": 13.03, "PBE0-D3(BJ)": 13.05, "r²SCAN-D4": 13.41, "B2GP-PLYP-D3(BJ)": 13.33, "CCSD(T)": 13.43}, "agreement": "They agree on its sign, and span 0.40 eV (3% of ωB97M-V's).", "of_which_eV": {"zero-point": -0.07, "spin–orbit": 0.0}, "dissociation_energy_of_ScOF⁺_into_these_in_ωB97M-V_eV": 3.76}, {"dissociative ionisation": "e⁻ + ScOF → ScF + O⁺ + 2 e⁻", "eV": {"ωB97M-V": 20.36, "PBE0-D3(BJ)": 20.46, "r²SCAN-D4": 20.63, "B2GP-PLYP-D3(BJ)": 20.42, "CCSD(T)": 20.16}, "agreement": "They agree on its sign, and span 0.47 eV (2% of ωB97M-V's).", "of_which_eV": {"zero-point": -0.07, "spin–orbit": 0.0}, "dissociation_energy_of_ScOF⁺_into_these_in_ωB97M-V_eV": 11.09}, {"dissociative attachment": "e⁻ + ScOF → ScF⁻ + O", "eV": {"ωB97M-V": 5.76, "PBE0-D3(BJ)": 5.74, "r²SCAN-D4": 6.15, "B2GP-PLYP-D3(BJ)": 5.99, "CCSD(T)": 5.9}, "agreement": "They agree on its sign, and span 0.41 eV (7% of ωB97M-V's).", "of_which_eV": {"zero-point": -0.08, "spin–orbit": 0.0}, "dissociation_energy_of_ScOF⁻_into_these_in_ωB97M-V_eV": 6.88}, {"dissociative attachment": "e⁻ + ScOF → ScF + O⁻", "eV": {"ωB97M-V": 5.1, "PBE0-D3(BJ)": 5.26, "r²SCAN-D4": 5.45, "B2GP-PLYP-D3(BJ)": 5.39, "CCSD(T)": 5.27}, "agreement": "They agree on its sign, and span 0.35 eV (7% of ωB97M-V's).", "of_which_eV": {"zero-point": -0.07, "spin–orbit": 0.0}, "dissociation_energy_of_ScOF⁻_into_these_in_ωB97M-V_eV": 6.21}, {"ion pair": "e⁻ + ScOF → ScF⁺ + O⁻ + e⁻", "eV": {"ωB97M-V": 11.56, "PBE0-D3(BJ)": 11.69, "r²SCAN-D4": 11.92, "B2GP-PLYP-D3(BJ)": 11.96, "CCSD(T)": 12.04}, "agreement": "They agree on its sign, and span 0.48 eV (4% of ωB97M-V's).", "of_which_eV": {"zero-point": -0.07, "spin–orbit": 0.0}}]}, {"parts": [{"species": "ScO", "name": "scandium monoxide", "spins": {"ScO": "doublet"}, "notes": ["Its ions weren't calculated here."]}, {"species": "F", "name": "fluorine atom", "spins": {"F": "doublet", "F⁺": "triplet", "F⁻": "singlet"}, "in_ωB97M-V_eV": {"adiabatic ionisation energy": 17.43, "adiabatic electron affinity": 3.34}}], "thresholds": [{"bond dissociation energy at 0 K": "ScOF → ScO + F", "eV": {"ωB97M-V": 6.09, "PBE0-D3(BJ)": 5.9, "r²SCAN-D4": 6.11, "B2GP-PLYP-D3(BJ)": 5.96, "CCSD(T)": 6.04}, "agreement": "They agree on its sign, and span 0.21 eV (3% of ωB97M-V's).", "of_which_eV": {"zero-point": -0.05, "spin–orbit": 0.0}}, {"dissociative ionisation": "e⁻ + ScOF → ScO + F⁺ + 2 e⁻", "eV": {"ωB97M-V": 23.52, "PBE0-D3(BJ)": 23.33, "r²SCAN-D4": 23.63, "B2GP-PLYP-D3(BJ)": 23.33, "CCSD(T)": 23.37}, "agreement": "They agree on its sign, and span 0.30 eV (1% of ωB97M-V's).", "of_which_eV": {"zero-point": -0.05, "spin–orbit": 0.0}, "dissociation_energy_of_ScOF⁺_into_these_in_ωB97M-V_eV": 14.25}, {"dissociative attachment": "e⁻ + ScOF → ScO + F⁻", "eV": {"ωB97M-V": 2.76, "PBE0-D3(BJ)": 2.68, "r²SCAN-D4": 2.82, "B2GP-PLYP-D3(BJ)": 2.61, "CCSD(T)": 2.7}, "agreement": "They agree on its sign, and span 0.21 eV (8% of ωB97M-V's).", "of_which_eV": {"zero-point": -0.05, "spin–orbit": 0.0}, "dissociation_energy_of_ScOF⁻_into_these_in_ωB97M-V_eV": 3.87}]}], "notes": ["Some or all of the channels that give an ion of ScO are missing here, and they may need much less than those given."]}, "structures": [{"species": "ScOF", "spin": "singlet", "starts_relaxed": {"by the learned potential": 8, "by DFT": 5}, "in_ωB97X-D3(BJ)": {"parts": [{"part": "Sc", "count": 1, "Hirshfeld_charge_e": 0.96}, {"part": "O", "count": 1, "distances_Å": {"Sc–O": 1.671}, "Hirshfeld_charge_e": -0.58}, {"part": "F", "count": 1, "distances_Å": {"Sc–F": 1.906}, "Hirshfeld_charge_e": -0.39}], "angles_degrees": {"F–Sc–O": [124]}, "zero_point_energy_eV": 0.112, "harmonic_wavenumbers_cm⁻¹": "187 622 1003", "atoms_Å": "Sc 0.000 0.000 0.000; O -0.321 -1.636 0.116; F 1.489 0.847 0.836"}}, {"species": "ScOF⁺", "spin": "doublet", "⟨S²⟩_in_ωB97M-V": 0.76, "starts_relaxed": {"by the learned potential": 20, "by DFT": 8}, "in_ωB97X-D3(BJ)": {"parts": [{"part": "Sc", "count": 1, "Hirshfeld_charge_e": 1.39, "Hirshfeld_spin": 0.04}, {"part": "O", "count": 1, "distances_Å": {"Sc–O": 1.852}, "Hirshfeld_charge_e": -0.17, "Hirshfeld_spin": 0.95}, {"part": "F", "count": 1, "distances_Å": {"Sc–F": 1.761}, "Hirshfeld_charge_e": -0.22, "Hirshfeld_spin": 0.02}], "angles_degrees": {"F–Sc–O": [112]}, "zero_point_energy_eV": 0.106, "harmonic_wavenumbers_cm⁻¹": "159 750 806", "atoms_Å": "Sc 0.000 0.000 0.000; O -0.191 -1.821 0.279; F 1.438 0.635 0.793"}}, {"species": "ScOF⁻", "spin": "doublet", "⟨S²⟩_in_ωB97M-V": 0.75, "starts_relaxed": {"by the learned potential": 20, "by DFT": 8}, "in_ωB97X-D3(BJ)": {"parts": [{"part": "Sc", "count": 1, "Hirshfeld_charge_e": 0.09, "Hirshfeld_spin": 0.99}, {"part": "O", "count": 1, "distances_Å": {"Sc–O": 1.713}, "Hirshfeld_charge_e": -0.66, "Hirshfeld_spin": 0.0}, {"part": "F", "count": 1, "distances_Å": {"Sc–F": 1.949}, "Hirshfeld_charge_e": -0.42, "Hirshfeld_spin": 0.01}], "angles_degrees": {"F–Sc–O": [119]}, "zero_point_energy_eV": 0.103, "harmonic_wavenumbers_cm⁻¹": "206 545 917", "atoms_Å": "Sc 0.000 0.000 0.000; O -0.270 -1.682 0.177; F 1.541 0.795 0.889"}}], "notes_on_the_results": {"doubts": ["ωB97M-V is 0.48 eV from CCSD(T) for e⁻ + ScOF → ScF⁺ + O⁻ + e⁻ (and over 0.35 eV for 1 more threshold), so the main value is unsure.", "CCSD(T) is unsure, since its triples move it by 0.63 eV for e⁻ + ScOF → ScF⁺ + O + 2 e⁻.", "In ωB97M-V, ScF is a mixture of spins (⟨S²⟩ is 0.35, against 0.00 for a pure singlet), and no energy is corrected for that."]}, "run_times": ["search over shapes, conformers and spins, with the learned potential OrbMol-v2, 2 runs (2 to 3 atoms): 9 to 10 s each on 4 vCPUs (Intel Xeon).", "ωB97X-D3(BJ) relaxations of a neutral species, with its vibrations, and its single points in four functionals and with spin–orbit coupling, and its ions at that structure, its Hartree–Fock orbitals and its dipole in small fields, in PySCF, 4 runs (1 to 3 atoms): 14 to 189 s each on 4 vCPUs (AMD EPYC, Intel Xeon).", "CCSD(T) in a quadruple-zeta basis, in PySCF, 3 runs (3 atoms): 58 to 153 s each on 8 vCPUs (AMD EPYC).", "search over the ions' shapes, conformers and spins, with the learned potential OrbMol-v2 (3 atoms): 14 s on 4 vCPUs (AMD EPYC).", "ωB97X-D3(BJ) relaxations of a cation, with its vibrations, and its single points in four functionals and with spin–orbit coupling, in PySCF, 4 runs (1 to 3 atoms): 7 to 173 s each on 4 vCPUs (AMD EPYC).", "ωB97X-D3(BJ) relaxations of an anion, with its vibrations, and its single points in four functionals and with spin–orbit coupling, in PySCF, 4 runs (1 to 3 atoms): 10 to 123 s each on 4 vCPUs (AMD EPYC).", "CCSD(T) in a quadruple-zeta basis, in PySCF, 10 runs (1 to 2 atoms): 5 to 98 s each on 4 vCPUs (AMD EPYC).", "ωB97X-D3(BJ) relaxations of a neutral species, with its vibrations, and its single points in four functionals and with spin–orbit coupling, in PySCF (2 atoms): 38 s on 4 vCPUs (Intel Xeon)."]}